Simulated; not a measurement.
{"material": "amorphous Zr₃₆La₂₆Nb₂₃Y₁₅ oxide", "nominal_atomic_percent": {"La": 8.93, "Nb": 7.9, "O": 65.64, "Y": 5.15, "Zr": 12.37}, "how_its_cells_were_made": "The learned potential PET-MAD-S 1.6 cooled 6 melts of about 100 atoms (starting temperature 3800 to 4400 K) at 84 to 96 K/ps, with its pressure corrected to DFT's, to 45% of their starting temperature, and then to 300 K in a few ps. VASP, in r²SCAN+rVV10 without spin, then relaxed each glass's atoms and volume at 0 K. Springs kept the hot anions from pairing. So fast a quench leaves more disorder than a real glass has, and the composition may really crystallise or unmix.", "cell": "Number 2 of 6. One cell's values scatter about the glass's.", "atoms_in_the_cell": {"La": 9, "Nb": 8, "O": 67, "Y": 5, "Zr": 13}, "structure": {"method": "A learned potential's quench, last relaxed in r²SCAN+rVV10 by our DFT code.", "cubic_cell_side_angstrom": 11.264, "positions_angstrom": {"La": [[3.48, 2.79, 4.62], [8.5, 6.4, 4.24], [9.24, 2.36, 8.29], [8.54, 1.13, 0.47], [5.82, 8.3, 6.27], [2.07, 3.75, 8.09], [6.05, 3.97, 9.78], [0.12, 3.42, 2.5], [1.93, 9.42, 0.35]], "Nb": [[8.8, 9.97, 3.89], [3.28, 0.4, 7.5], [5.14, 1.68, 1.89], [5.97, 5.33, 2.19], [3.98, 6.9, 10.12], [2.56, 5.99, 5.16], [1.11, 1.64, 11.1], [10.78, 7.0, 7.88]], "O": [[8.95, 3.13, 2.14], [3.45, 7.83, 8.62], [0.2, 8.77, 7.58], [10.68, 4.4, 0.51], [1.38, 6.56, 6.83], [3.71, 9.93, 6.38], [8.15, 0.51, 4.37], [11.14, 9.5, 10.48], [10.29, 5.11, 3.7], [6.29, 2.4, 4.92], [1.65, 3.34, 10.4], [10.57, 10.42, 4.46], [4.38, 5.57, 0.93], [6.78, 8.39, 8.36], [7.84, 8.81, 4.91], [2.12, 2.39, 1.46], [6.65, 4.15, 0.81], [4.33, 0.97, 5.97], [4.67, 10.72, 8.74], [9.88, 6.26, 6.43], [9.79, 8.31, 3.2], [0.23, 10.1, 1.9], [2.74, 9.17, 2.75], [1.87, 1.55, 6.74], [10.89, 1.49, 0.91], [6.9, 1.6, 2.28], [8.58, 2.92, 10.48], [3.61, 4.94, 9.8], [2.24, 7.01, 11.05], [1.96, 0.7, 4.24], [8.05, 5.33, 9.9], [10.45, 0.4, 7.05], [7.51, 8.86, 11.12], [9.06, 11.24, 9.37], [0.55, 7.64, 1.53], [7.73, 6.12, 1.86], [4.51, 3.41, 2.42], [10.52, 2.24, 4.56], [1.9, 10.46, 8.15], [11.05, 3.56, 7.68], [6.74, 6.17, 6.0], [1.65, 4.22, 5.32], [4.97, 11.15, 0.97], [1.58, 9.42, 5.16], [5.49, 7.2, 2.58], [6.77, 10.81, 6.75], [5.36, 9.94, 4.18], [6.98, 3.38, 7.79], [3.74, 5.46, 3.81], [1.74, 5.11, 1.53], [9.62, 6.78, 0.11], [9.38, 7.86, 8.75], [1.54, 6.95, 3.96], [4.3, 4.19, 6.37], [6.53, 0.9, 10.22], [4.57, 2.47, 0.05], [3.65, 1.84, 8.75], [4.4, 0.87, 3.39], [4.34, 8.34, 0.2], [3.63, 7.39, 5.87], [8.51, 3.77, 5.56], [2.48, 0.32, 10.95], [6.75, 4.57, 3.77], [8.16, 10.11, 2.11], [0.25, 1.15, 9.47], [5.8, 6.45, 9.92], [0.26, 6.03, 9.31]], "Y": [[9.78, 8.81, 0.89], [10.69, 4.34, 5.7], [5.95, 9.12, 1.51], [3.06, 6.89, 2.16], [7.05, 10.47, 8.85]], "Zr": [[4.53, 0.65, 10.31], [0.36, 6.13, 0.13], [3.28, 10.4, 4.31], [3.12, 3.97, 0.55], [2.23, 8.6, 7.03], [8.7, 4.76, 0.48], [0.54, 8.87, 3.39], [6.36, 4.22, 6.09], [10.93, 10.56, 8.75], [8.19, 2.64, 3.93], [6.13, 0.35, 5.13], [7.71, 7.32, 9.79], [0.27, 0.74, 5.41]]}}, "density": {"method": "The volume that VASP's r²SCAN+rVV10 gave after the learned potential's quench.", "known_error": "It was 4% from the measured density (root mean square) in 45 oxide glasses and dense films.", "g_per_cm3": 5.46}, "thermal_conductivity": {"method": "Calculated by the harmonic theory of Allen and Feldman, in r²SCAN+rVV10 without spin, by our plane-wave PAW DFT code. That relaxed the cell's atoms again at its volume, to 0.003 eV/Å, and found its force constants by perturbation theory, at 500 eV and Γ. They were interpolated to 4×4×4 wavevectors, with the long-ranged forces of the Born charges. A mode's diffusivity sums its couplings to the others by the heat flux, and we gave that sum's delta function a Gaussian's standard deviation of 0.99 meV, which is four spacings of the lower half of the modes. The modes have Bose–Einstein statistics, and the structure is frozen at every temperature. Anharmonicity, the long free paths of sound waves, any electrons' heat and a film's interfaces are left out.", "known_error": "It usually reads low, and it failed its check on films. For about 55 bulk oxide glasses at room temperature, it gave a median 0.8 of the measured value, and 0.65 to 1.1 for eight in ten. About a quarter of those were measured as diffusivities, which we multiplied by our own heat capacities. For 19 oxide and nitride films the median was 0.8 too, but that range was 0.5 to 1.6, and it predicted the changes between one laboratory's films no better than assuming none. In–Zn and In–Ga–Zn oxides read 0.45 to 0.75, and no oxide of Hf or Zr could be checked. Other temperatures are nearly unchecked, and the cold values can be much lower still, as Si₃N₄'s was at 100 K.", "at_300_k_w_per_m_k": 0.858, "along_x_y_and_z_at_300_k_w_per_m_k": [0.934, 0.802, 0.837], "by_temperature_w_per_m_k": {"100 K": 0.44, "150 K": 0.602, "200 K": 0.718, "250 K": 0.8, "300 K": 0.858, "400 K": 0.929, "500 K": 0.968, "600 K": 0.992}}, "dielectric_response": {"method": "Perturbation theory in r²SCAN+rVV10 by our DFT code, on a shifted 2×2×2 mesh, with the ions' part from the harmonic modes at Γ. One soft mode can dominate that part in a cell.", "known_error": "These weren't themselves checked against measurements. In 356 oxide cells both constants were a median 2% above those of a method in VASP, whose static constant erred by about 25% against measured oxides. That one was 1.6 to 1.8 times too high for five of nine films with much La or Zr, and only 0.4 to 0.6 of the four highest measured constants, those of Nb₂O₅, SrTa₂O₆, LaLuO₃ and a bismuth borate.", "electronic_dielectric_constant": 4.43, "static_dielectric_constant": 23.1, "mean_born_charges_e": {"La": 4.28, "Nb": 5.63, "O": -2.53, "Y": 3.9, "Zr": 5.1}}, "run_times": ["r²SCAN+rVV10 relaxation, perturbation theory with a field and Allen–Feldman sums in our DFT code (102 atoms): 584 s on 16 vCPUs (AMD EPYC)."]}